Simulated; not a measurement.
{"formula": "La4Ir", "space_group": "Cmce", "property": "plasma frequency and Fermi velocity", "method": {"name": "r²SCAN", "program": "The DFT code and BoltzTraP2 26.3.1", "known_error": "In our tests on 28 metals, its plasma frequencies missed the measured ones by 13% in the median and were mostly too high, most of all in the magnets Fe and FeSn, at 1.7 and 2.6 times the measured."}, "notes": ["BoltzTraP2 interpolated the bands from 1785 irreducible k-points. The sums over the Fermi surface are at 300 K, without spin–orbit coupling. The plasma frequency is Drude's, unscreened. All electrons are taken to have one mean free path λ, which isn't calculated. Correlations that make electrons heavier are left out.", "These are the figures of the magnetic order that is given, and can change much with that order.", "The remaining notes are on the crystal's structure and ground state.", "r²SCAN can give a metal moments that are too large, or that the real one lacks, and can choose the wrong order."], "structure": {"cell": {"a": 8.062, "b": 13.48, "c": 6.639}, "sites": [["La", "8e", 0.25, 0.0887, 0.25], ["La", "8f", 0, 0.1711, 0.74], ["Ir", "4a", 0, 0, 0]], "relaxed_in": "r²SCAN", "starting_structure": "a calculated one from the Alexandria database"}, "values": {"plasma_frequency_eV": 2.42, "rms_fermi_velocity_1e5_m_per_s": 2.88, "resistivity_times_mean_free_path_1e-16_ohm_m2": 26.2, "lowest_plasma_frequency_eV": 2.13, "highest_plasma_frequency_eV": 2.59, "resistivity_times_mean_free_path_along_best_axis_1e-16_ohm_m2": 23.6, "resistivity_times_mean_free_path_along_worst_axis_1e-16_ohm_m2": 31.7, "spin_polarisation_of_current_percent": 9}, "ground_state": {"method": "r²SCAN", "program": "dft", "energy_above_hull_meV_per_atom": 55, "magnetic_order": "ferromagnetic", "kind_of_order_is_decided_in_this_method": false}, "notes_on_the_results": {"notes": ["The plasma frequency is 2.59 eV along c, 2.53 along a and 2.13 along b, with a root mean square of 2.42.", "The resistivity times λ is 23.6 × 10⁻¹⁶ Ω m² along a, 24.6 along c and 31.7 along b, with a harmonic mean of 26.2.", "The mean plasma frequency is 1.79 eV for the majority spin and 1.64 eV for the minority spin, which add in squares. In these sums the two spins have 0.61 and 0.37 states per eV and atom, with root-mean-square velocities of 2.70 and 3.15 × 10⁵ m/s. With one relaxation time, the current's spin polarisation is 9%, in favour of the majority spin."]}, "run_times": {"this_property": ["r²SCAN single point with band energies, 12 runs (10 atoms, 240 k-points, spin-polarised): from 39 s (bands at 47 k-points) to 3.1 min (bands at 595 k-points) on 16 vCPUs, summing to 23 min.", "BoltzTraP2, band interpolation and Boltzmann transport, 5 runs (10 atoms): from 4 s (21 bands, 47 irreducible k-points) to 27 s (22 bands, 1,785 irreducible k-points) on 4 vCPUs (AMD EPYC), summing to 47 s.", "Together these used 6.1 vCPU-hours."]}}